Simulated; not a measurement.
{"formula": "HfTa2Se4S2", "space_group": "Pm", "property": "band gap", "method": {"name": "HSE06, without phonons or spin–orbit coupling", "program": "dft", "known_error": "In our tests HSE06 gave no result for about one crystal in 500."}, "notes": ["The remaining notes are on the crystal's structure and ground state.", "The magnetic orders were compared without spin–orbit coupling, which is strong on Ta, and can change which is lowest."], "caution": "The crystal's structure or ground state is in some doubt; see the notes after the results.", "values": {"band_gap_eV": null}, "structure": {"cell": {"a": 6.014, "b": 3.478, "c": 19.351, "beta": 96.03}, "sites": [["Hf", "1a", 0, 0, 0], ["Hf", "1b", 0.5003, 0.5, 0.0008], ["Ta", "1a", 0.2203, 0, 0.6696], ["Ta", "1a", 0.7779, 0, 0.3304], ["Ta", "1b", 0.2805, 0.5, 0.3304], ["Ta", "1b", 0.7226, 0.5, 0.6696], ["Se", "1a", 0.0827, 0, 0.2446], ["Se", "1a", 0.1405, 0, 0.4163], ["Se", "1a", 0.8596, 0, 0.5829], ["Se", "1a", 0.9181, 0, 0.7561], ["Se", "1b", 0.3599, 0.5, 0.5836], ["Se", "1b", 0.418, 0.5, 0.7554], ["Se", "1b", 0.5826, 0.5, 0.2438], ["Se", "1b", 0.641, 0.5, 0.4171], ["S", "1a", 0.6388, 0, 0.919], ["S", "1a", 0.6947, 0, 0.0819], ["S", "1b", 0.1398, 0.5, 0.9187], ["S", "1b", 0.1936, 0.5, 0.0816]], "relaxed_in": "r²SCAN+rVV10", "starting_structure": "a calculated one from the Alexandria database"}, "ground_state": {"method": "r²SCAN+rVV10", "program": "dft", "energy_above_hull_meV_per_atom": 87, "band_gap_eV": 0.0, "band_gap_with_spin_orbit_eV": 0.0, "magnetic_order": "antiferromagnetic"}, "notes_on_the_results": {"notes": ["HSE06 gave no result. It could not be settled whether the bands cross in HSE06.", "The remaining notes are on the crystal's structure and ground state.", "The crystal's structure is within 0.1 Å of space group R3m.", "The crystal's relaxation began in space group P3m1 with 9 atoms in the primitive cell, and didn't keep that symmetry.", "DFT often gives a metal weak moments that the real one lacks, so this one's may not be real.", "Against the structure on which the magnetic orders were first compared, the lowest one's relaxation strains the crystal by up to 5.6% and shifts atoms by up to 0.84 Å."]}, "run_times": {"this_property": ["HSE06 single point with band energies, 3 runs (36 atoms, 10 k-points, spin-polarised): from 3.3 min (bands at 3 k-points) to 6.6 min (bands at 7 k-points) on 32 vCPUs (AMD EPYC), summing to 13 min.", "PBEsol+U single point, 6 runs (36 atoms, 6 k-points, spin-polarised): 23 to 34 s each on 4 vCPUs (AMD EPYC), summing to 3.0 min.", "PBEsol+U search for the lowest filling of the orbitals (36 atoms, 6 k-points, spin-polarised, light settings): 1.9 min on 4 vCPUs (AMD EPYC).", "Together these used 7.5 vCPU-hours."]}}